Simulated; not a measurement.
{"formula": "ZnSiAsP", "space_group": "Cc", "property": "point defect", "of": {"defect": "Mn on Zn's site"}, "method": {"name": "HSE06 supercell at one k-point, with the atoms held where r²SCAN left them after a search in PBEsol, and corrected for its size", "program": "VASP 6.6.1, with our DFT code for the band gap and the permittivities, and pydefect 0.10.1 for the correction", "known_error": "Twelve levels of V to Ni in five semiconductors, none an oxide or halide, lay 0.2 eV too near the valence band on average and up to 0.75."}, "notes": ["Charges from +3 to −3 were calculated, in a supercell of 48 atoms whose images lie 10.2 Å apart. There, at one mean-value k-point, away from Γ, VASP relaxed 35 defect structures with PBEsol, and then, with r²SCAN, the best at each charge that the defect held. A relaxation stops, often at its first step in the second functional, once it is predicted to gain under 4 meV more in the first or 8 meV in the second, and that gain is counted. One that runs out of steps may have up to 50 meV left. The size correction (after Kumagai and Oba) uses a static permittivity of 11.8 to 12.0 by axis.", "VASP then ran HSE06 on five of the defect's structures and on the perfect cell, with the atoms held. Those are the states that were stable in r²SCAN or might become so, with any other spin that lay lowest in PBEsol but that neither of the two could hold, and the hybrid hasn't tested any other charge. The valence-band top is the perfect cell's highest level, moved by r²SCAN's step from its k-point to the true top, and the gap of 1.8 eV is HSE06's by our DFT code.", "Where Mn has a partly filled d or f shell, its levels are less sure, since its structures and spins come from semilocal functionals, and a hybrid too can misplace such a shell.", "Only the nearest neighbours are listed, so longer bonds may be left out.", "The remaining notes are on the crystal's structure and ground state.", "The gap in r²SCAN is typically 20 to 30% too narrow, by our tests."], "structure": {"cell": {"a": 7.771, "b": 7.766, "c": 6.576, "beta": 125.75}, "sites": [["Zn", "4a", 0, 0.1338, 0], ["Si", "4a", 0.0137, 0.3803, 0.4998], ["As", "4a", 0.1403, 0.1307, 0.7499], ["P", "4a", 0.1256, 0.3842, 0.2502]], "relaxed_in": "r²SCAN", "starting_structure": "a calculated one from the Open Quantum Materials Database"}, "values": {"host_band_gap_eV": 1.81, "stable_charges": [0], "transition_levels": []}, "ground_state": {"method": "r²SCAN", "program": "our DFT code", "energy_above_hull_meV_per_atom": 4, "magnetic_order": "none"}, "notes_on_the_results": {"notes": ["The defect is neutral at every Fermi level, with no level found in the gap. No positive state was found to be stable in the gap (though the crossing (+1/0) lies only 0.12 eV inside the valence band). No negative state was found to be stable in the gap.", "Counting from the valence-band top, the study from r²SCAN's energies, in the same gap, has no level in the gap.", "At a charge of 0, with five unpaired electrons and 96% of the atoms' spin on one Mn, it has 2 P at 2.42 Å and 2 As at 2.50 Å, where Zn had 2 P at 2.36 Å and 2 As at 2.45 Å.", "In HSE06 some of the charge is in a band at a charge of +3 and +2, so those are left out."]}, "run_times": {"this_property": ["Our DFT code, r²SCAN single point (8 atoms, 60 k-points): 10 s on 4 vCPUs (AMD EPYC).", "Our DFT code, HSE06 single point with band energies (8 atoms, 100 k-points, bands at 3 k-points): 83 s on 16 vCPUs (AMD EPYC).", "Our DFT code, r²SCAN single point with band energies (8 atoms, 128 k-points, bands at 4 k-points): 17 s on 4 vCPUs (AMD EPYC).", "Our DFT code, r²SCAN DFPT Γ-point phonons, permittivity and Born charges with their ground state (8 atoms, 128 k-points, 432-point k-mesh for the density and further k-points of its own for the field's response): 75 s on 16 vCPUs (AMD EPYC).", "pydefect, finite-size charge corrections, 43 runs: 2 to 3 s each on 4 vCPUs, summing to 92 s.", "Its runs, timed or not, include those on the perfect crystal, and the semilocal search for the defect's structures."]}}